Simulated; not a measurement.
{"series": "On GaF₃(01-12) with one added GaF₃ unit, one Ga atom takes one Br after another", "what_changes": "their number", "about": "These values are gathered from the members' own records, and the series may have further members that aren't given here. A pair of members is compared in the methods that have both. The methods disagree on it if two put it in opposite orders, each by more than any stated margin, and it's otherwise too close to tell if one is within that margin. Signs are counted likewise. A percentage is null where the mean size is within the margin. Agreement between methods doesn't show that they're right.", "quantities": [{"quantity": "the energy to take up the last ligand from its acid, in eV", "methods_and_checks": ["A model of a step in thermal atomic layer etching. Materials and reagents are varied systematically, so this pair needn't be a known or workable etch. Each value is the energy of its equation's right side less the left, so a large positive one is a very unfavourable step. What isn't in square brackets is a gas. Each gas is the one written molecule, though some would condense or form dimers, as those of Al and Ga do strongly. Plane-wave PAW DFT, with no zero-point terms. Learned potentials proposed the structures, r²SCAN+rVV10 converged them, and any other method is a single point on those. RPBE has no dispersion term, so can put a state that dispersion binds, as it does a large adsorbed molecule, far too high. This sort missed our check against the temperatures at which chlorosilanes and TiCl₄ begin to etch fluoride powders, which tests only an order. Over 17 cases, the energy of an atom's whole removal from one flat face in r²SCAN+rVV10 put 28 of 38 like pairs (74%) in the measured order, where the mark was 75% and chance gives 50%. Those cases rest on seven slabs, and no other ligand or sort of surface was tested. With two or more ligands on the atom, one search alone can miss a far lower form. "], "members": [{"member": "1", "note": "[surface] + HBr → [Ga with 1 Br] + HF.", "r²SCAN+rVV10": -0.43, "HSE06-D3(BJ)": -0.57, "rev-vdW-DF2": -0.47, "RPBE": -0.47, "ωB97M-V": -0.49}, {"member": "2", "note": "[Ga with 1 Br] + HBr → [Ga with 2 Br] + HF.", "r²SCAN+rVV10": -0.28, "HSE06-D3(BJ)": -0.45, "rev-vdW-DF2": -0.37, "RPBE": -0.2, "ωB97M-V": -0.3}, {"member": "3", "note": "[Ga with 2 Br] + HBr → [Ga with 3 Br] + HF.", "r²SCAN+rVV10": -0.15, "HSE06-D3(BJ)": -0.34, "rev-vdW-DF2": -0.24, "RPBE": -0.09, "ωB97M-V": -0.17}], "agreement": {"margin": 0.03, "all methods but RPBE": {"on_each_member's_sign": {"agree": 3, "disagree": 0}, "on_each_pair's_order": {"agree": 3, "disagree": 0}}, "all methods": {"on_each_member's_sign": {"agree": 3, "disagree": 0}, "on_each_pair's_order": {"agree": 3, "disagree": 0}}, "HSE06-D3(BJ) against r²SCAN+rVV10": {"on_each_member's_sign": {"agree": 3, "disagree": 0}, "on_each_pair's_order": {"agree": 3, "disagree": 0}, "mean_difference": -0.167, "mean_absolute_difference_as_percent_of_the_mean_size": 58.1, "mean_absolute_difference_in_changes_between_members_as_percent_of_their_mean_size": 17.9}, "rev-vdW-DF2 against r²SCAN+rVV10": {"on_each_member's_sign": {"agree": 3, "disagree": 0}, "on_each_pair's_order": {"agree": 3, "disagree": 0}, "mean_difference": -0.0733, "mean_absolute_difference_as_percent_of_the_mean_size": 25.6, "mean_absolute_difference_in_changes_between_members_as_percent_of_their_mean_size": 17.9}, "ωB97M-V against r²SCAN+rVV10": {"on_each_member's_sign": {"agree": 3, "disagree": 0}, "on_each_pair's_order": {"agree": 3, "disagree": 0}, "mean_difference": -0.0333, "mean_absolute_difference_as_percent_of_the_mean_size": 11.6, "mean_absolute_difference_in_changes_between_members_as_percent_of_their_mean_size": 14.3}, "RPBE against r²SCAN+rVV10": {"on_each_member's_sign": {"agree": 3, "disagree": 0}, "on_each_pair's_order": {"agree": 3, "disagree": 0}, "mean_difference": 0.0333, "mean_absolute_difference_as_percent_of_the_mean_size": 20.9, "mean_absolute_difference_in_changes_between_members_as_percent_of_their_mean_size": 42.9}}}, {"quantity": "the energy for the atom to leave with its ligands, in eV", "methods_and_checks": ["A model of a step in thermal atomic layer etching. Materials and reagents are varied systematically, so this pair needn't be a known or workable etch. Each value is the energy of its equation's right side less the left, so a large positive one is a very unfavourable step. What isn't in square brackets is a gas. Each gas is the one written molecule, though some would condense or form dimers, as those of Al and Ga do strongly. Plane-wave PAW DFT, with no zero-point terms. Learned potentials proposed the structures, r²SCAN+rVV10 converged them, and any other method is a single point on those. RPBE has no dispersion term, so can put a state that dispersion binds, as it does a large adsorbed molecule, far too high. This sort missed our check against the temperatures at which chlorosilanes and TiCl₄ begin to etch fluoride powders, which tests only an order. Over 17 cases, the energy of an atom's whole removal from one flat face in r²SCAN+rVV10 put 28 of 38 like pairs (74%) in the measured order, where the mark was 75% and chance gives 50%. Those cases rest on seven slabs, and no other ligand or sort of surface was tested. With two or more ligands on the atom, one search alone can miss a far lower form. "], "members": [{"member": "1", "note": "[Ga with 1 Br] → [vacancy] + GaF₂Br.", "r²SCAN+rVV10": 2.86, "HSE06-D3(BJ)": 2.42, "rev-vdW-DF2": 2.08, "RPBE": 0.86, "ωB97M-V": 2.71}, {"member": "2", "note": "[Ga with 2 Br] → [vacancy] + GaFBr₂.", "r²SCAN+rVV10": 2.62, "HSE06-D3(BJ)": 2.27, "rev-vdW-DF2": 1.94, "RPBE": 0.57, "ωB97M-V": 2.49}, {"member": "3", "note": "[Ga with 3 Br] → [vacancy] + GaBr₃.", "r²SCAN+rVV10": 2.3, "HSE06-D3(BJ)": 2.03, "rev-vdW-DF2": 1.71, "RPBE": 0.2, "ωB97M-V": 2.17}], "agreement": {"margin": 0.03, "all methods but RPBE": {"on_each_member's_sign": {"agree": 3, "disagree": 0}, "on_each_pair's_order": {"agree": 3, "disagree": 0}}, "all methods": {"on_each_member's_sign": {"agree": 3, "disagree": 0}, "on_each_pair's_order": {"agree": 3, "disagree": 0}}, "HSE06-D3(BJ) against r²SCAN+rVV10": {"on_each_member's_sign": {"agree": 3, "disagree": 0}, "on_each_pair's_order": {"agree": 3, "disagree": 0}, "mean_difference": -0.353, "mean_absolute_difference_as_percent_of_the_mean_size": 13.6, "mean_absolute_difference_in_changes_between_members_as_percent_of_their_mean_size": 30.4}, "rev-vdW-DF2 against r²SCAN+rVV10": {"on_each_member's_sign": {"agree": 3, "disagree": 0}, "on_each_pair's_order": {"agree": 3, "disagree": 0}, "mean_difference": -0.683, "mean_absolute_difference_as_percent_of_the_mean_size": 26.3, "mean_absolute_difference_in_changes_between_members_as_percent_of_their_mean_size": 33.9}, "ωB97M-V against r²SCAN+rVV10": {"on_each_member's_sign": {"agree": 3, "disagree": 0}, "on_each_pair's_order": {"agree": 3, "disagree": 0}, "mean_difference": -0.137, "mean_absolute_difference_as_percent_of_the_mean_size": 5.3, "mean_absolute_difference_in_changes_between_members_as_percent_of_their_mean_size": 3.6}, "RPBE against r²SCAN+rVV10": {"on_each_member's_sign": {"agree": 3, "disagree": 0}, "on_each_pair's_order": {"agree": 3, "disagree": 0}, "mean_difference": -2.05, "mean_absolute_difference_as_percent_of_the_mean_size": 79.0, "mean_absolute_difference_in_changes_between_members_as_percent_of_their_mean_size": 17.9}}}, {"quantity": "the energy of the whole removal from this site, in eV", "methods_and_checks": ["A model of a step in thermal atomic layer etching. Materials and reagents are varied systematically, so this pair needn't be a known or workable etch. Each value is the energy of its equation's right side less the left, so a large positive one is a very unfavourable step. What isn't in square brackets is a gas. Each gas is the one written molecule, though some would condense or form dimers, as those of Al and Ga do strongly. Plane-wave PAW DFT, with no zero-point terms. Learned potentials proposed the structures, r²SCAN+rVV10 converged them, and any other method is a single point on those. RPBE has no dispersion term, so can put a state that dispersion binds, as it does a large adsorbed molecule, far too high. This sort missed our check against the temperatures at which chlorosilanes and TiCl₄ begin to etch fluoride powders, which tests only an order. Over 17 cases, the energy of an atom's whole removal from one flat face in r²SCAN+rVV10 put 28 of 38 like pairs (74%) in the measured order, where the mark was 75% and chance gives 50%. Those cases rest on seven slabs, and no other ligand or sort of surface was tested. With two or more ligands on the atom, one search alone can miss a far lower form. "], "members": [{"member": "1", "note": "[surface] + HBr → [vacancy] + GaF₂Br + HF.", "r²SCAN+rVV10": 2.43, "HSE06-D3(BJ)": 1.85, "rev-vdW-DF2": 1.6, "RPBE": 0.39, "ωB97M-V": 2.23}, {"member": "2", "note": "[surface] + 2 HBr → [vacancy] + GaFBr₂ + 2 HF.", "r²SCAN+rVV10": 1.91, "HSE06-D3(BJ)": 1.25, "rev-vdW-DF2": 1.1, "RPBE": -0.11, "ωB97M-V": 1.7}, {"member": "3", "note": "[surface] + 3 HBr → [vacancy] + GaBr₃ + 3 HF.", "r²SCAN+rVV10": 1.44, "HSE06-D3(BJ)": 0.67, "rev-vdW-DF2": 0.63, "RPBE": -0.56, "ωB97M-V": 1.21}], "agreement": {"margin": 0.03, "all methods but RPBE": {"on_each_member's_sign": {"agree": 3, "disagree": 0}, "on_each_pair's_order": {"agree": 3, "disagree": 0}}, "all methods": {"on_each_member's_sign": {"agree": 1, "disagree": 2}, "on_each_pair's_order": {"agree": 3, "disagree": 0}}, "HSE06-D3(BJ) against r²SCAN+rVV10": {"on_each_member's_sign": {"agree": 3, "disagree": 0}, "on_each_pair's_order": {"agree": 3, "disagree": 0}, "mean_difference": -0.67, "mean_absolute_difference_as_percent_of_the_mean_size": 34.8, "mean_absolute_difference_in_changes_between_members_as_percent_of_their_mean_size": 19.2}, "rev-vdW-DF2 against r²SCAN+rVV10": {"on_each_member's_sign": {"agree": 3, "disagree": 0}, "on_each_pair's_order": {"agree": 3, "disagree": 0}, "mean_difference": -0.817, "mean_absolute_difference_as_percent_of_the_mean_size": 42.4, "mean_absolute_difference_in_changes_between_members_as_percent_of_their_mean_size": 2.0}, "ωB97M-V against r²SCAN+rVV10": {"on_each_member's_sign": {"agree": 3, "disagree": 0}, "on_each_pair's_order": {"agree": 3, "disagree": 0}, "mean_difference": -0.213, "mean_absolute_difference_as_percent_of_the_mean_size": 11.1, "mean_absolute_difference_in_changes_between_members_as_percent_of_their_mean_size": 3.0}, "RPBE against r²SCAN+rVV10": {"on_each_member's_sign": {"agree": 1, "disagree": 2}, "on_each_pair's_order": {"agree": 3, "disagree": 0}, "mean_difference": -2.02, "mean_absolute_difference_as_percent_of_the_mean_size": 104.8, "mean_absolute_difference_in_changes_between_members_as_percent_of_their_mean_size": 4.0}}}, {"quantity": "the energy of the whole removal from the bulk crystal, in eV", "methods_and_checks": ["A model of a step in thermal atomic layer etching. Materials and reagents are varied systematically, so this pair needn't be a known or workable etch. Each value is the energy of its equation's right side less the left, so a large positive one is a very unfavourable step. What isn't in square brackets is a gas. Each gas is the one written molecule, though some would condense or form dimers, as those of Al and Ga do strongly. Plane-wave PAW DFT, with no zero-point terms. Learned potentials proposed the structures, r²SCAN+rVV10 converged them, and any other method is a single point on those. RPBE has no dispersion term, so can put a state that dispersion binds, as it does a large adsorbed molecule, far too high. This sort missed our check against the temperatures at which chlorosilanes and TiCl₄ begin to etch fluoride powders, which tests only an order. Over 17 cases, the energy of an atom's whole removal from one flat face in r²SCAN+rVV10 put 28 of 38 like pairs (74%) in the measured order, where the mark was 75% and chance gives 50%. Those cases rest on seven slabs, and no other ligand or sort of surface was tested. With two or more ligands on the atom, one search alone can miss a far lower form. "], "members": [{"member": "1", "note": "[Ga's share of the crystal] + HBr → GaF₂Br + HF.", "r²SCAN+rVV10": 2.36, "HSE06-D3(BJ)": 1.9, "rev-vdW-DF2": 1.66, "RPBE": 0.59, "ωB97M-V": 2.18}, {"member": "2", "note": "[Ga's share of the crystal] + 2 HBr → GaFBr₂ + 2 HF.", "r²SCAN+rVV10": 1.84, "HSE06-D3(BJ)": 1.3, "rev-vdW-DF2": 1.16, "RPBE": 0.09, "ωB97M-V": 1.66}, {"member": "3", "note": "[Ga's share of the crystal] + 3 HBr → GaBr₃ + 3 HF.", "r²SCAN+rVV10": 1.36, "HSE06-D3(BJ)": 0.72, "rev-vdW-DF2": 0.69, "RPBE": -0.37, "ωB97M-V": 1.16}], "agreement": {"margin": 0.03, "all methods but RPBE": {"on_each_member's_sign": {"agree": 3, "disagree": 0}, "on_each_pair's_order": {"agree": 3, "disagree": 0}}, "all methods": {"on_each_member's_sign": {"agree": 2, "disagree": 1}, "on_each_pair's_order": {"agree": 3, "disagree": 0}}, "HSE06-D3(BJ) against r²SCAN+rVV10": {"on_each_member's_sign": {"agree": 3, "disagree": 0}, "on_each_pair's_order": {"agree": 3, "disagree": 0}, "mean_difference": -0.547, "mean_absolute_difference_as_percent_of_the_mean_size": 29.5, "mean_absolute_difference_in_changes_between_members_as_percent_of_their_mean_size": 18.0}, "rev-vdW-DF2 against r²SCAN+rVV10": {"on_each_member's_sign": {"agree": 3, "disagree": 0}, "on_each_pair's_order": {"agree": 3, "disagree": 0}, "mean_difference": -0.683, "mean_absolute_difference_as_percent_of_the_mean_size": 36.9, "mean_absolute_difference_in_changes_between_members_as_percent_of_their_mean_size": 3.0}, "ωB97M-V against r²SCAN+rVV10": {"on_each_member's_sign": {"agree": 3, "disagree": 0}, "on_each_pair's_order": {"agree": 3, "disagree": 0}, "mean_difference": -0.187, "mean_absolute_difference_as_percent_of_the_mean_size": 10.1, "mean_absolute_difference_in_changes_between_members_as_percent_of_their_mean_size": 2.0}, "RPBE against r²SCAN+rVV10": {"on_each_member's_sign": {"agree": 2, "disagree": 1}, "on_each_pair's_order": {"agree": 3, "disagree": 0}, "mean_difference": -1.75, "mean_absolute_difference_as_percent_of_the_mean_size": 94.4, "mean_absolute_difference_in_changes_between_members_as_percent_of_their_mean_size": 4.0}}}, {"quantity": "the energy to take up the last ligand from another reagent, in eV", "methods_and_checks": ["A model of a step in thermal atomic layer etching. Materials and reagents are varied systematically, so this pair needn't be a known or workable etch. Each value is the energy of its equation's right side less the left, so a large positive one is a very unfavourable step. What isn't in square brackets is a gas. Each gas is the one written molecule, though some would condense or form dimers, as those of Al and Ga do strongly. Plane-wave PAW DFT, with no zero-point terms. Learned potentials proposed the structures, r²SCAN+rVV10 converged them, and any other method is a single point on those. RPBE has no dispersion term, so can put a state that dispersion binds, as it does a large adsorbed molecule, far too high. This sort missed our check against the temperatures at which chlorosilanes and TiCl₄ begin to etch fluoride powders, which tests only an order. Over 17 cases, the energy of an atom's whole removal from one flat face in r²SCAN+rVV10 put 28 of 38 like pairs (74%) in the measured order, where the mark was 75% and chance gives 50%. Those cases rest on seven slabs, and no other ligand or sort of surface was tested. With two or more ligands on the atom, one search alone can miss a far lower form. "], "members": [{"member": "1", "note": "[surface] + SiBr₄ → [Ga with 1 Br] + SiFBr₃.", "r²SCAN+rVV10": -0.98, "HSE06-D3(BJ)": -0.97, "rev-vdW-DF2": -0.96, "RPBE": -0.93, "ωB97M-V": -1.02}, {"member": "2", "note": "[Ga with 1 Br] + SiBr₄ → [Ga with 2 Br] + SiFBr₃.", "r²SCAN+rVV10": -0.83, "HSE06-D3(BJ)": -0.85, "rev-vdW-DF2": -0.85, "RPBE": -0.66, "ωB97M-V": -0.83}, {"member": "3", "note": "[Ga with 2 Br] + SiBr₄ → [Ga with 3 Br] + SiFBr₃.", "r²SCAN+rVV10": -0.7, "HSE06-D3(BJ)": -0.74, "rev-vdW-DF2": -0.72, "RPBE": -0.55, "ωB97M-V": -0.71}], "agreement": {"margin": 0.03, "all methods but RPBE": {"on_each_member's_sign": {"agree": 3, "disagree": 0}, "on_each_pair's_order": {"agree": 3, "disagree": 0}}, "all methods": {"on_each_member's_sign": {"agree": 3, "disagree": 0}, "on_each_pair's_order": {"agree": 3, "disagree": 0}}, "HSE06-D3(BJ) against r²SCAN+rVV10": {"on_each_member's_sign": {"agree": 3, "disagree": 0}, "on_each_pair's_order": {"agree": 3, "disagree": 0}, "mean_difference": -0.0167, "mean_absolute_difference_as_percent_of_the_mean_size": 2.8, "mean_absolute_difference_in_changes_between_members_as_percent_of_their_mean_size": 17.9}, "rev-vdW-DF2 against r²SCAN+rVV10": {"on_each_member's_sign": {"agree": 3, "disagree": 0}, "on_each_pair's_order": {"agree": 3, "disagree": 0}, "mean_difference": -0.00667, "mean_absolute_difference_as_percent_of_the_mean_size": 2.4, "mean_absolute_difference_in_changes_between_members_as_percent_of_their_mean_size": 14.3}, "ωB97M-V against r²SCAN+rVV10": {"on_each_member's_sign": {"agree": 3, "disagree": 0}, "on_each_pair's_order": {"agree": 3, "disagree": 0}, "mean_difference": -0.0167, "mean_absolute_difference_as_percent_of_the_mean_size": 2.0, "mean_absolute_difference_in_changes_between_members_as_percent_of_their_mean_size": 14.3}, "RPBE against r²SCAN+rVV10": {"on_each_member's_sign": {"agree": 3, "disagree": 0}, "on_each_pair's_order": {"agree": 3, "disagree": 0}, "mean_difference": 0.123, "mean_absolute_difference_as_percent_of_the_mean_size": 14.7, "mean_absolute_difference_in_changes_between_members_as_percent_of_their_mean_size": 42.9}}}, {"quantity": "the energy of the whole removal from this site by that reagent, in eV", "methods_and_checks": ["A model of a step in thermal atomic layer etching. Materials and reagents are varied systematically, so this pair needn't be a known or workable etch. Each value is the energy of its equation's right side less the left, so a large positive one is a very unfavourable step. What isn't in square brackets is a gas. Each gas is the one written molecule, though some would condense or form dimers, as those of Al and Ga do strongly. Plane-wave PAW DFT, with no zero-point terms. Learned potentials proposed the structures, r²SCAN+rVV10 converged them, and any other method is a single point on those. RPBE has no dispersion term, so can put a state that dispersion binds, as it does a large adsorbed molecule, far too high. This sort missed our check against the temperatures at which chlorosilanes and TiCl₄ begin to etch fluoride powders, which tests only an order. Over 17 cases, the energy of an atom's whole removal from one flat face in r²SCAN+rVV10 put 28 of 38 like pairs (74%) in the measured order, where the mark was 75% and chance gives 50%. Those cases rest on seven slabs, and no other ligand or sort of surface was tested. With two or more ligands on the atom, one search alone can miss a far lower form. "], "members": [{"member": "1", "note": "[surface] + SiBr₄ → [vacancy] + GaF₂Br + SiFBr₃.", "r²SCAN+rVV10": 1.88, "HSE06-D3(BJ)": 1.45, "rev-vdW-DF2": 1.12, "RPBE": -0.07, "ωB97M-V": 1.69}, {"member": "2", "note": "[surface] + 2 SiBr₄ → [vacancy] + GaFBr₂ + 2 SiFBr₃.", "r²SCAN+rVV10": 0.82, "HSE06-D3(BJ)": 0.45, "rev-vdW-DF2": 0.14, "RPBE": -1.02, "ωB97M-V": 0.63}, {"member": "3", "note": "[surface] + 3 SiBr₄ → [vacancy] + GaBr₃ + 3 SiFBr₃.", "r²SCAN+rVV10": -0.21, "HSE06-D3(BJ)": -0.54, "rev-vdW-DF2": -0.81, "RPBE": -1.94, "ωB97M-V": -0.39}], "agreement": {"margin": 0.03, "all methods but RPBE": {"on_each_member's_sign": {"agree": 3, "disagree": 0}, "on_each_pair's_order": {"agree": 3, "disagree": 0}}, "all methods": {"on_each_member's_sign": {"agree": 1, "disagree": 2}, "on_each_pair's_order": {"agree": 3, "disagree": 0}}, "HSE06-D3(BJ) against r²SCAN+rVV10": {"on_each_member's_sign": {"agree": 3, "disagree": 0}, "on_each_pair's_order": {"agree": 3, "disagree": 0}, "mean_difference": -0.377, "mean_absolute_difference_as_percent_of_the_mean_size": 38.8, "mean_absolute_difference_in_changes_between_members_as_percent_of_their_mean_size": 4.8}, "rev-vdW-DF2 against r²SCAN+rVV10": {"on_each_member's_sign": {"agree": 3, "disagree": 0}, "on_each_pair's_order": {"agree": 3, "disagree": 0}, "mean_difference": -0.68, "mean_absolute_difference_as_percent_of_the_mean_size": 70.1, "mean_absolute_difference_in_changes_between_members_as_percent_of_their_mean_size": 7.7}, "ωB97M-V against r²SCAN+rVV10": {"on_each_member's_sign": {"agree": 3, "disagree": 0}, "on_each_pair's_order": {"agree": 3, "disagree": 0}, "mean_difference": -0.187, "mean_absolute_difference_as_percent_of_the_mean_size": 19.2, "mean_absolute_difference_in_changes_between_members_as_percent_of_their_mean_size": 0.5}, "RPBE against r²SCAN+rVV10": {"on_each_member's_sign": {"agree": 1, "disagree": 2}, "on_each_pair's_order": {"agree": 3, "disagree": 0}, "mean_difference": -1.84, "mean_absolute_difference_as_percent_of_the_mean_size": 189.7, "mean_absolute_difference_in_changes_between_members_as_percent_of_their_mean_size": 10.5}}}]}